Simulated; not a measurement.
{"formula": "Co5Ni2Rh2", "space_group": "P-1", "property": "Bader charges", "method": {"name": "r²SCAN, with Bader's analysis of the density", "program": "our DFT code", "known_error": "In our tests on over 100 crystals, our DFT code's and VASP's mean charges of an element differed by 0.01 e in the median, and by about 0.3 e at most, in perchlorates, where our DFT code's match a calculation with all the electrons."}, "notes": ["Sites are numbered by element in the order of the structure's list, and are given only where an element's atoms differ by 0.05 e or more.", "A Bader charge is not an oxidation state: in a salt it's usually smaller, and in an alloy it also counts how the atoms share the space.", "Our own script averages the atoms' charges, and gives any maximum of the density on a bond between two like atoms of a non-metal or metalloid to those atoms.", "Electrons between the atoms, as in an electride, count as an atom's unless the density has a maximum there.", "The remaining notes are on the crystal's structure and ground state.", "r²SCAN puts the magnetic metals Cr, Fe and Co too low in energy beside many of their compounds, so one that has been made can seem unstable, most of all where that element is among its competing phases.", "r²SCAN can give a metal moments that are too large, or that the real one lacks, and can choose the wrong order."], "caution": "The crystal's structure or ground state is in some doubt; see the notes after the results.", "values": {"mean_charges_e": {"Co": 0.2, "Ni": -0.09, "Rh": -0.42}, "charges_of_unlike_sites_e": {"Co1": 0.16, "Co2": 0.24, "Co3": 0.19}, "mean_basin_volumes_Å3": {"Co": 10.6, "Ni": 11.0, "Rh": 14.7}}, "structure": {"cell": {"a": 4.377, "b": 4.426, "c": 5.695, "alpha": 82.8, "beta": 74.75, "gamma": 79.56}, "sites": [["Co", "1a", 0, 0, 0], ["Co", "2i", 0.3346, 0.6576, 0.6793], ["Co", "2i", 0.4429, 0.8917, 0.2096], ["Ni", "2i", 0.2253, 0.4444, 0.1031], ["Rh", "2i", 0.1239, 0.2188, 0.5577]], "relaxed_in": "r²SCAN", "starting_structure": "a calculated one from the Alexandria database"}, "ground_state": {"method": "r²SCAN", "program": "our DFT code", "energy_above_hull_meV_per_atom": 47, "magnetic_order": "ferromagnetic"}, "notes_on_the_results": {"notes": ["The remaining notes are on the crystal's structure and ground state.", "The ground state leaves out spin–orbit coupling, which is strong on Rh, and can change or remove the moments, and with them the order and any gap."]}, "run_times": {"this_property": ["Our DFT code, r²SCAN single point with Bader charges (9 atoms, 880 k-points, spin-polarised): 2.5 min on 16 vCPUs (AMD EPYC)."]}}